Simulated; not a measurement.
{"series": "Liners between two crystals of Ni2Al3(11-20)", "what_changes": "the liner, which is one sheet, a film of about 1 nm, or a few such films", "about": "These values are gathered from the members' own records, and the series may have further members that aren't given here. A pair of members is compared in the methods that have both. The methods disagree on it if two put it in opposite orders, each by more than any stated margin, and it's otherwise too close to tell if one is within that margin. Signs are counted likewise. A percentage is null where the mean size is within the margin. Agreement between methods doesn't show that they're right.", "quantities": [{"quantity": "the specific resistance at 300 K, in fΩ m²", "methods_and_checks": ["Landauer transmission at zero bias between perfect leads, by plane-wave DFT, with every method on one structure. The value is 1/G − (1/G₁ + 1/G₂)/2, where G₁ and G₂ are the ballistic conductances of the two leads alone. This method missed its lab check. On sharp joins of 27 pairs of elemental metals, the main method differed from the resistances measured in cold, mostly sputtered multilayers by a factor of 1.8 on average, with 16 too high, and several off by over threefold. A magnet counted by a quarter of the sum of its two spins' resistances. Without the 4 pairs that mix most in those samples the mean factor was 1.6. Where two pairs' measurements differ by over 75%, it ordered them rightly 83% of the time. Through a layer of h-BN it was many orders of magnitude under the one measurement, whose transferred sheet may not have been in clean contact. We found no usable measurement for a conducting liner, a residue or a compound's join."], "members": [{"member": "4 atomic planes of Ru(0001)", "note": "2:11:2 cells of Ni2Al3:Ru:Ni2Al3, with their closest rows 2° apart and strains of up to 3.0%.", "r²SCAN": 3.17, "PBEsol": 3.0, "LAK": 3.26}, {"member": "7 atomic planes of N-terminated TiN(111)", "note": "3:14:3 cells of Ni2Al3:TiN:Ni2Al3, with their closest rows of metal atoms 17° apart and strains of up to 4.1%. r²SCAN's resistance is with spin, and with moments of up to 0.3 μB at or near the film. Without spin the same structure has 6.46 fΩ m² (4% less). PBEsol and LDA lost those moments, which may be an artefact of r²SCAN, so the value without spin is the one to compare across methods. In PBEsol and LDA: some or all of the moments that the run started with faded. The largest moment between the leads is 0.3 μB in r²SCAN, 0.0 μB in PBEsol and 0.0 μB in LDA. Other forms, in r²SCAN: 6.99 (0.02 J/m² higher, and with no moments).", "r²SCAN": 6.7, "PBEsol": 5.87, "LDA": 5.77}, {"member": "7 atomic planes of Ta-terminated rock-salt TaN(111)", "note": "4:16:4 cells of Ni2Al3:TaN:Ni2Al3, with their closest rows of metal atoms 0° apart and strains of up to 2.1%. Other forms, in r²SCAN: 3.99 (0.01 J/m² higher). These values are for the TaN's ideal Ta face. The lowest form that we found with N moved out from beneath such a face (4 N at the lower face and 4 N at the upper face, where each plane has 16 sites) is 0.70 J/m² lower in r²SCAN (9% of the two interfaces' summed works). Its resistance in fΩ m² is 5.13 in r²SCAN, 4.46 in PBEsol and 5.56 in LAK.", "r²SCAN": 3.6, "PBEsol": 3.42, "LAK": 3.78}], "agreement": {"margin": 0.02, "all methods": {"on_each_member's_sign": {"agree": 3, "disagree": 0}, "on_each_pair's_order": {"agree": 3, "disagree": 0}}, "PBEsol against r²SCAN": {"on_each_member's_sign": {"agree": 3, "disagree": 0}, "on_each_pair's_order": {"agree": 3, "disagree": 0}, "mean_difference": -0.393, "mean_absolute_difference_as_percent_of_the_mean_size": 8.8, "mean_absolute_difference_in_changes_between_members_as_percent_of_their_mean_size": 18.7}, "LAK against r²SCAN": {"on_each_member's_sign": {"agree": 2, "disagree": 0}, "on_each_pair's_order": {"agree": 1, "disagree": 0}, "mean_difference": 0.135, "mean_absolute_difference_as_percent_of_the_mean_size": 4.0, "mean_absolute_difference_in_changes_between_members_as_percent_of_their_mean_size": 20.9}}}, {"quantity": "the work of adhesion (the least, where several interfaces were parted), in J/m²", "methods_and_checks": ["Plane-wave DFT, at 0 K, with the other methods as single points. Works of adhesion missed our lab check, on 12 similar pairs, nearly all with Cu. Clean cells at 0 K differed from the measurements, most of which were made hot, by 99% of their size on average (10 too high)."], "members": [{"member": "4 atomic planes of Ru(0001)", "note": "2:11:2 cells of Ni2Al3:Ru:Ni2Al3, with their closest rows 2° apart and strains of up to 3.0%.", "r²SCAN": 4.01, "PBEsol": 4.21, "RPBE": 3.34}, {"member": "7 atomic planes of N-terminated TiN(111)", "note": "3:14:3 cells of Ni2Al3:TiN:Ni2Al3, with their closest rows of metal atoms 17° apart and strains of up to 4.1%.", "r²SCAN": 3.47, "PBEsol": 3.94, "RPBE": 2.6}, {"member": "7 atomic planes of Ta-terminated rock-salt TaN(111)", "note": "4:16:4 cells of Ni2Al3:TaN:Ni2Al3, with their closest rows of metal atoms 0° apart and strains of up to 2.1%. These values are for the TaN's ideal Ta face. The lowest form that we found with N moved out from beneath such a face (4 N at the lower face and 4 N at the upper face, where each plane has 16 sites) is 0.70 J/m² lower in r²SCAN (9% of the two interfaces' summed works). Parting that form where it has such N takes 3.06 and 2.98 J/m² in r²SCAN, counted to bare TaN that keeps the moved N, and not to the ideal bare face, which mostly lies higher.", "r²SCAN": 3.98, "PBEsol": 4.14, "RPBE": 3.4}], "agreement": {"margin": 0.05, "all methods": {"on_each_member's_sign": {"agree": 3, "disagree": 0}, "on_each_pair's_order": {"agree": 2, "disagree": 1}}, "PBEsol against r²SCAN": {"on_each_member's_sign": {"agree": 3, "disagree": 0}, "on_each_pair's_order": {"agree": 2, "disagree": 0, "too_close_to_tell": 1}, "mean_difference": 0.277, "mean_absolute_difference_as_percent_of_the_mean_size": 7.2, "mean_absolute_difference_in_changes_between_members_as_percent_of_their_mean_size": 57.4}, "RPBE against r²SCAN": {"on_each_member's_sign": {"agree": 3, "disagree": 0}, "on_each_pair's_order": {"agree": 2, "disagree": 0, "too_close_to_tell": 1}, "mean_difference": -0.707, "mean_absolute_difference_as_percent_of_the_mean_size": 18.5, "mean_absolute_difference_in_changes_between_members_as_percent_of_their_mean_size": 53.7}}}]}